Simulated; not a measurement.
{"formula": "Ag3Cu3P2S8", "space_group": "P1", "property": "point defect", "of": {"defect": "Ho on Ag's site", "site": ["Ag", "1a", 0.4834, 0.2983, 0.4914]}, "method": {"name": "r²SCAN supercell at one k-point, searched from several starting structures in PBEsol, corrected for its size, and set against HSE06's band edges, with the 4f electrons of Ho held in the core, as many as Ho³⁺ has", "program": "VASP 6.6.1, with our DFT code for the band edges and the permittivity, and pydefect 0.10.1 for the correction", "known_error": "This sort of defect wasn't checked systematically, but donors' levels deeper than 0.1 eV were 0.4 eV from measured ones on average, and anion vacancies' 0.6 eV; any level at which the 4f shell of Ho gains or loses an electron is missing, and so is any charge that needs one; formation energies were 0.5 eV off for Schottky and Frenkel pairs, nearly all in halides, and a like calculation of neutral oxygen vacancies was 0.8 eV off."}, "notes": ["The remaining notes are on the crystal's structure and ground state.", "r²SCAN puts Cu's and Ag's filled d levels too high, so such a compound's gap is typically 0.6 to 1.1 eV too narrow, and can close."], "caution": "Some of these results are doubtful; see the notes after them.", "structure": {"cell": {"a": 6.261, "b": 6.365, "c": 7.705, "alpha": 89.59, "beta": 89.63, "gamma": 89.48}, "sites": [["Ag", "1a", 0, 0, 0], ["Ag", "1a", 0.0079, 0.474, 0.7398], ["Ag", "1a", 0.4834, 0.2983, 0.4914], ["Cu", "1a", 0.0023, 0.4863, 0.2464], ["Cu", "1a", 0.4877, 0.8577, 0.7512], ["Cu", "1a", 0.494, 0.8416, 0.2468], ["P", "1a", 0.4944, 0.3482, 0.0019], ["P", "1a", 0.9805, 0.974, 0.4919], ["S", "1a", 0.313, 0.9351, 0.4967], ["S", "1a", 0.3624, 0.5026, 0.2161], ["S", "1a", 0.4001, 0.0326, 1.0012], ["S", "1a", 0.4005, 0.5022, 0.7772], ["S", "1a", 0.821, 0.363, 0.0141], ["S", "1a", 0.8521, 0.8471, 0.7159], ["S", "1a", 0.859, 0.8161, 0.278], ["S", "1a", 0.8894, 0.2846, 0.4752]], "relaxed_in": "r²SCAN", "starting_structure": "a calculated one from the Materials Project"}, "values": {"host_band_gap_eV": 2.33, "stable_charges": [2, 1, 0, -2], "transition_levels": [{"charges": "+2/+1", "above_valence_band_eV": 1.15, "below_conduction_band_eV": 1.19}, {"charges": "+1/0", "above_valence_band_eV": 1.21, "below_conduction_band_eV": 1.12}, {"charges": "0/-2", "above_valence_band_eV": 2.1, "below_conduction_band_eV": 0.23}], "formation_energy_with_fermi_level_at_valence_band_top_eV": {"+2": 0.52, "+1": 1.66, "0": 2.88, "-1": 5.22, "-2": 7.09}, "formation_energy_with_fermi_level_in_mid_gap_eV": 2.83, "growth_for_these_energies": {"favours_the_defect": "most", "chemical_potentials_from_elements_at_0_K_eV": {"Ho": -5.27, "Ag": 0.0}, "in_equilibrium_with": ["the phases into which the crystal would decompose, in its place", "elemental Ag", "solid Ag₃PS₄ from the Materials Project", "solid AgCu₂PS₄ from the Materials Project", "solid Ho₂S₃ (structure by analogy)", "solid Cu₂P₇ from the Materials Project"]}, "unpaired_electrons_outside_4f_shells": {"+2": 0, "+1": 1, "0": 0, "-2": 0}, "capture_of_a_carrier": {"charge_before": 2, "captures": "electron", "zero_phonon_line_eV": 1.19, "relaxation_energy_eV": 0.34, "mean_phonon_energy_meV": 21, "huang_rhys_factor": 16.3, "classical_barrier_to_nonradiative_capture_eV": 0.53, "emission_peak_if_radiative_eV": 0.85, "emission_width_at_300_K_eV": 0.32}}, "ground_state": {"method": "r²SCAN", "program": "our DFT code", "energy_above_hull_meV_per_atom": 6, "magnetic_order": "none"}, "notes_on_the_results": {"notes": ["Charges from +2 to −2 were calculated, in a supercell of 64 atoms whose images lie 11.8 Å apart. There, at one mean-value k-point, away from Γ, VASP relaxed 21 defect structures with PBEsol, and then, with r²SCAN, the best at each charge that the defect held. A relaxation stops, often at its first step in the second functional, once it is predicted to gain under 4 meV more in the first or 8 meV in the second, and that gain is counted. One that runs out of steps may have up to 50 meV left. The size correction (after Kumagai and Oba) uses a static permittivity of 9.3 to 9.9 by axis. Of three sites it is on the one that is lowest at a charge of +2, by 0.12 and 0.35 eV in PBEsol. Its other charges were started only there, and on another site its levels may differ.", "Aligned by the mean electrostatic potential, HSE06's valence-band top lies 0.65 eV below r²SCAN's, and its conduction-band bottom 0.22 eV above r²SCAN's, whose gap is 1.47 eV with the supercell's settings. Unless it is said below, a deep level stays put while those edges move, so its depth changes by that edge's shift.", "The level (0/−2) takes more than one electron at once (negative U), and there the charge −1 lies 0.25 eV higher.", "At a charge of +2, it has 5 S at 2.66 to 2.88 Å, where Ag had 4 S at 2.55 to 2.61 Å, and lies 0.6 Å off the site. At a charge of +1, with one unpaired electron and 56% of the atoms' spin on one P, one S and one Ho, it has 5 S at 2.53 to 2.89 Å, where Ag had 4 S at 2.55 to 2.61 Å, and lies 0.5 Å off the site. At a charge of 0, it has 5 S at 2.44 to 2.87 Å, where Ag had 4 S at 2.55 to 2.61 Å, and lies 0.5 Å off the site, and one S atom has moved 0.8 Å off its site. At a charge of −2, it has 4 S at 2.46 to 2.84 Å, where Ag had 4 S at 2.55 to 2.61 Å, and lies 0.9 Å off the site, and 2 S atoms have moved 0.8 to 1.0 Å off their sites.", "These energies put the crystal 6 meV per atom above its competing phases of other formulas, which is within the functional's error, so it is taken as level with them, which narrows the chemical potentials' range or fixes them.", "At a charge of +2 the defect can capture an electron from the conduction-band bottom, which frees 1.19 eV. The atoms then move, by 4.4 amu^½ Å in mass-weighted distance, and give 0.34 eV to phonons, so the emission peaks at 0.85 eV. Of that relaxation, 0.06 eV is the correction for the cell's size, mostly for the ions' polarisation beyond it. The motion and its forces are only those within the cell. By the forces that set off that motion, the phonons' mean energy is 21 meV, and so the Huang–Rhys factor is 16. That makes the band 0.20 eV wide at half its height in the cold, and 0.32 eV at 300 K. The two states' parabolas cross 0.53 eV up, which is the classical barrier to capture without light. Any error in HSE06's gap passes into these energies. Stiff modes rule the phonons' mean energy, so the Huang–Rhys factor is a lower bound. This isn't the light of a transition within Ho's own d or f shells, which wasn't calculated. In our tests in GaN, this method's emission peaks were 0.15 to 0.9 eV too low.", "The 4f electrons of Ho are held in the core, so any band edge, level or trapping that they would bring is left out. That near the conduction-band bottom, and at so high a charge, (0/−2) may not lie in the gap at all, given the error of the correction for the cell's size.", "The charge +1 is stable by only 0.03 eV, which is within this method's error, so it may not be stable at all. Only the nearest neighbours are listed, so longer bonds may be left out."]}, "run_times": {"this_property": ["Our DFT code, r²SCAN single point (16 atoms, 36 k-points): 21 s on 4 vCPUs (AMD EPYC).", "Our DFT code, HSE06 single point with band energies (16 atoms, 54 k-points, bands at 4 k-points): 3.0 min on 32 vCPUs (AMD EPYC).", "Our DFT code, r²SCAN single point with band energies (16 atoms, 64 k-points, bands at 4 k-points): 13 s on 16 vCPUs (AMD EPYC).", "Our DFT code, r²SCAN DFPT Γ-point phonons, permittivity and Born charges with their ground state (16 atoms, 54 k-points, further k-points of its own for the field's response): 3.4 min on 16 vCPUs (AMD EPYC).", "pydefect, finite-size charge corrections, 22 runs: 2 to 3 s each on 4 vCPUs (Intel Xeon), summing to 46 s.", "Its runs, timed or not, include those on the perfect crystal, and any on an element, but not those behind its hull of competing phases."]}}